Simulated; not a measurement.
{"formula": "Mn3AsN", "space_group": "I4/mcm", "property": "altermagnetism and spin splitting", "method": {"name": "r²SCAN", "program": "dft", "known_error": "Its classing of a given order agreed with a second analysis for all 137 antiferromagnets in our tests, so it is as sure as the calculated order and structure."}, "notes": ["The remaining notes are on the crystal's structure and ground state.", "r²SCAN can give a metal moments that are too large, or that the real one lacks, and can choose the wrong order.", "r²SCAN's large moments on Mn made several metals' volumes over 5% too large in our tests."], "caution": "The crystal's structure or ground state is in some doubt; see the notes after the results.", "structure": {"cell": {"a": 5.739, "c": 8.324}, "sites": [["Mn", "4a", 0, 0, 0.25], ["Mn", "8h", 0.191, 0.691, 0], ["As", "4b", 0, 0.5, 0.25], ["N", "4c", 0, 0, 0]], "relaxed_in": "r²SCAN", "starting_structure": "a calculated one from the Alexandria database"}, "values": {"is_altermagnet": false, "largest_spin_moment_within_a_sphere_μB": 3.63, "best_other_order_less_best_altermagnet_meV_per_magnetic_atom": -29}, "ground_state": {"method": "r²SCAN", "program": "dft", "energy_above_hull_meV_per_atom": 29, "magnetic_order": "antiferromagnetic"}, "notes_on_the_results": {"notes": ["In the calculated order, spins are opposed in 3/4 of the Mn1–Mn2 pairs at 2.95 Å and in half of the Mn2–Mn2 pairs at 2.95 Å. An element's sites are numbered as they come in the structure. The real crystal's pattern can be another.", "It isn't an altermagnet, since a translation takes one spin's atoms to the other's, which makes the two spins' bands the same at every k-point. Of the orders that were searched, the best altermagnet lies 29 meV per Mn higher. That compares the best order of each sort on the structure and k-points of the search's rougher runs, and so leaves out what each gains by relaxing.", "The remaining notes are on the crystal's structure and ground state.", "In its magnetic order, a distortion strains the crystal by up to 1.4% and shifts atoms by up to 0.06 Å, which is averaged out in the structure that is given.", "The ground state's bands, in r²SCAN, touch or overlap only slightly, and that functional can close a real gap."]}}